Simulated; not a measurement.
{"formula": "TlInHfF6", "space_group": "P4_2nm", "property": "electric field gradients and quadrupole couplings", "method": {"name": "r²SCAN", "program": "dft", "known_error": "In our tests on 74 crystals, 83 quadrupole couplings of various elements lay typically 10% from the measured ones, and within 25% four times in five, though small ones can be far off."}, "notes": ["The gradients are for atoms at rest. Vzz is the tensor's principal value of largest size. A coupling is the size of eQVzz/h, for the isotope's tabulated quadrupole moment Q (Stone, IAEA, INDC(NDS)-0833, 2021). A site's number counts its element's sites in the structure's order.", "Spin–orbit coupling is left out, which can move the gradients at and beside Tl, In and Hf. In our tests it moved some heavy elements' by next to nothing, and Bi's in Bi₂Se₃ by over half.", "We haven't compared a gradient at Tl with measurement, so the known error doesn't cover it.", "The remaining notes are on the crystal's structure and ground state.", "The gap of a halide in r²SCAN is typically 25 to 35% too narrow, by our tests.", "With spin–orbit coupling a gap in r²SCAN is usually too narrow, so it needn't be nearer the real one than the gap without."], "caution": "Some of these results are doubtful; see the notes after them.", "values": {"sites": {"Tl": {"Vzz_1e21_V_per_m2": 11.5, "asymmetry": 0.77}, "In": {"Vzz_1e21_V_per_m2": 4.79, "asymmetry": 0.42, "Vzz_axis": "at right angles to c", "isotope": "115In", "quadrupole_coupling_size_MHz": 89.4, "highest_NQR_line_MHz": 14.7}, "Hf": {"Vzz_1e21_V_per_m2": 9.44, "asymmetry": 0.81, "isotope": "177Hf", "quadrupole_coupling_size_MHz": 769, "highest_NQR_line_MHz": 153}, "F1": {"Vzz_1e21_V_per_m2": 3.34, "asymmetry": 0.03}, "F2": {"Vzz_1e21_V_per_m2": 3.14, "asymmetry": 0.44}, "F3": {"Vzz_1e21_V_per_m2": 4.5, "asymmetry": 0.61}}}, "structure": {"cell": {"a": 5.367, "c": 13.016}, "sites": [["Tl", "2a", 0, 0, 0], ["In", "2a", 0, 0, 0.3248], ["Hf", "2a", 0, 0, 0.6795], ["F", "4c", 0.1848, 0.1848, 0.5725], ["F", "4c", 0.1791, 0.1791, 0.7935], ["F", "4c", 0.2325, 0.2325, 0.1835]], "relaxed_in": "r²SCAN", "starting_structure": "a calculated one from the Alexandria database"}, "ground_state": {"method": "r²SCAN", "program": "dft", "energy_above_hull_meV_per_atom": 61, "magnetic_order": "none"}, "notes_on_the_results": {"notes": ["By Löwdin's projections, In's p orbital along the axis of Vzz holds 0.14 electrons, and the two across it 0.21 each on average. These counts move charge from anions to cations, so they compare only between sites with like neighbours, and to about 0.03 electron. In our tests an imbalance of under 0.2 electron followed the gradient poorly.", "Where the asymmetry is near 1, Vzz's sign and axis say little."]}, "run_times": {"this_property": ["r²SCAN single point with electric field gradients (18 atoms, 100 k-points): 39 s on 4 vCPUs (Intel Xeon).", "r²SCAN single point (18 atoms, 100 k-points): 52 s on 4 vCPUs (Intel Xeon).", "Together these used 6.1 vCPU-minutes."]}}